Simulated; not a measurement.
{"formula": "KMgF3", "space_group": "Pm-3m", "property": "point defect", "of": {"defect": "interstitial F"}, "method": {"name": "r²SCAN supercell at one k-point, searched from several starting structures in PBEsol, relaxed in VASP, given its energies by single points in our DFT code, corrected for its size, and set against HSE06's band edges", "program": "VASP 6.6.1 for the supercells' structures, with our DFT code for their energies, our DFT code for the band edges and the permittivity, and pydefect 0.10.1 for the correction", "known_error": "This sort of defect wasn't checked systematically, but donors' levels deeper than 0.1 eV were 0.4 eV from measured ones on average, and anion vacancies' 0.6 eV; formation energies were 0.5 eV off for Schottky and Frenkel pairs, nearly all in halides, and a like calculation of neutral oxygen vacancies was 0.8 eV off. All those tests but the oxygen vacancies' had VASP's energies for the supercells, and not our DFT code's. The cells weren't relaxed again in our DFT code, which would usually change the energies only slightly. A capture's relaxation and emission peak are more sensitive to that."}, "notes": ["Charges from +1 to −1 were calculated, in a supercell of 60 atoms whose images lie 9.8 Å apart. There, at one mean-value k-point, away from Γ, VASP relaxed eleven defect structures with PBEsol, and then, with r²SCAN, the best at each charge that the defect held. A relaxation stops, often at its first step in the second functional, once it is predicted to gain under 4 meV more in the first or 8 meV in the second, and that gain is counted. One that runs out of steps may have up to 50 meV left. The size correction (after Kumagai and Oba) uses a static permittivity of 6.2.", "The remaining notes are on the crystal's structure and ground state.", "The gap of a halide in r²SCAN is typically 25 to 35% too narrow, by our tests."], "caution": "Some of these results are doubtful; see the notes after them.", "structure": {"cell": {"a": 3.981}, "sites": [["K", "1a", 0, 0, 0], ["Mg", "1b", 0.5, 0.5, 0.5], ["F", "3c", 0, 0.5, 0.5]], "relaxed_in": "r²SCAN", "starting_structure": "a measured one from the Crystallography Open Database"}, "values": {"host_band_gap_eV": 9.61, "stable_charges": [1, 0, -1], "transition_levels": [{"charges": "+1/0", "above_valence_band_eV": 0.91, "below_conduction_band_eV": 8.7}, {"charges": "0/-1", "above_valence_band_eV": 3.12, "below_conduction_band_eV": 6.49}], "formation_energy_with_fermi_level_at_valence_band_top_eV": {"+1": 1.54, "0": 2.45, "-1": 5.57}, "formation_energy_with_fermi_level_in_mid_gap_eV": 0.76, "growth_for_these_energies": {"favours_the_defect": "most", "chemical_potentials_from_elements_at_0_K_eV": {"F": -1.09}, "in_equilibrium_with": ["F₂ gas at 1000 K and 1 bar"]}, "opposite_growth": {"chemical_potentials_from_elements_at_0_K_eV": {"F": -5.96}, "in_equilibrium_with": ["elemental K", "elemental Mg"], "adds_to_formation_energy_eV": 4.87}, "unpaired_electrons": {"+1": null, "0": 1, "-1": 0}, "capture_of_a_carrier": {"charge_before": 0, "captures": "electron", "zero_phonon_line_eV": 6.49, "relaxation_energy_eV": 2.72, "mean_phonon_energy_meV": 63, "huang_rhys_factor": 43.4, "classical_barrier_to_nonradiative_capture_eV": 1.31, "emission_peak_if_radiative_eV": 3.77, "emission_width_at_300_K_eV": 1.06}}, "ground_state": {"method": "r²SCAN", "program": "our DFT code", "energy_above_hull_meV_per_atom": 0, "magnetic_order": "none"}, "notes_on_the_results": {"notes": ["Aligned by the mean electrostatic potential, HSE06's valence-band top lies 1.09 eV below r²SCAN's, and its conduction-band bottom 0.22 eV above r²SCAN's, whose gap is 8.30 eV with the supercell's settings. Unless it is said below, a deep level stays put while those edges move, so its depth changes by that edge's shift.", "The formation energies and levels are from single points in our DFT code with r²SCAN, at the same k-point, on the structures that VASP relaxed: the perfect cell's and the defect's at charges of +1, 0 and −1. The elements' energies are our DFT code's too, as the chemical potentials are. The structures, the spins, the orbitals that decide which states count and the relaxation that follows a capture are VASP's. So are r²SCAN's own gap and band edges above, and the energy by which the perfect crystal traps a carrier, which therefore compares only roughly with the energies here.", "At a charge of −1, it has 2 Mg at 2.03 Å, 3 F at 2.20 to 2.42 Å and 2 K at 2.41 Å, and one F atom has moved 1.1 Å away from it. At a charge of 0, with one unpaired electron and 88% of the atoms' spin on two F, it has 2 F at 1.87 to 2.27 Å and 1 Mg at 1.96 Å, and one F atom has moved 0.9 Å away from it. At a charge of +1, it has 2 F at 1.68 to 1.88 Å and 1 Mg at 1.95 Å.", "From its element at 0 K, whatever else that would form, it costs 1.09 eV less.", "At a charge of 0 the defect can capture an electron from the conduction-band bottom, which frees 6.49 eV. The atoms then move, by 4.3 amu^½ Å in mass-weighted distance, and give 2.72 eV to phonons, so the emission peaks at 3.77 eV. Of that relaxation, 0.71 eV is the correction for the cell's size, mostly for the ions' polarisation beyond it. The motion and its forces are only those within the cell. By the forces that set off that motion, the phonons' mean energy is 63 meV, and so the Huang–Rhys factor is 43. That makes the band 0.97 eV wide at half its height in the cold, and 1.06 eV at 300 K. The two states' parabolas cross 1.3 eV up, which is the classical barrier to capture without light. Any error in HSE06's gap passes into these energies. Stiff modes rule the phonons' mean energy, so the Huang–Rhys factor is a lower bound. In our tests in GaN, this method's emission peaks were 0.15 to 0.9 eV too low.", "The spin isn't settled, since with two unpaired electrons the charge of +1 lies only about 0.11 eV higher than with none.", "F₂ is taken as no richer than at 1000 K and 1 bar, and all else is at 0 K. With the Fermi level less than 4.04 eV below the conduction-band bottom its energy is below zero, so it would form until it had pushed the Fermi level back.", "The level (+1/0) lies inside r²SCAN's own valence band, and would leave the gap if it moved with that edge to HSE06's. By this method, the last hole at a charge of +1 is bound hardly more deeply, if at all, than one that traps itself in the perfect crystal, which gains 1.33 eV with its self-interaction avoided. So it may belong or pass to the host, and that charge may not be stable. Each charge's spin was chosen at a k-point that splits degenerate levels, and in PBEsol unless another came close there, so a higher one may be the true one. Only its likeliest places were calculated, so a lower one may have been missed. Only the nearest neighbours are listed, so longer bonds may be left out. HSE06 often makes so wide a gap too narrow, by a few tenths of an eV or, in the widest, by over 2 eV, so levels may lie further from one edge or both than is given, and one just inside the true gap may be missed. The edges' error also passes into the formation energies of charged states, and of those with a shallow or localised carrier."]}, "run_times": {"this_property": ["Our DFT code, r²SCAN single point (5 atoms, 128 k-points): 5 s on 4 vCPUs (AMD EPYC).", "Our DFT code, HSE06 single point with band energies (5 atoms, 5×5×5 k-mesh, bands at 1 k-point): 14 s on 16 vCPUs (AMD EPYC).", "Our DFT code, r²SCAN single point with band energies (5 atoms, 250 k-points, bands at 4 k-points): 5 s on 4 vCPUs (AMD EPYC).", "Our DFT code, r²SCAN DFPT Γ-point phonons, permittivity and Born charges with their ground state (5 atoms, 128 k-points, further k-points of its own for the field's response): 13 s on 4 vCPUs (AMD EPYC).", "pydefect, finite-size charge corrections, 14 runs: 2 to 3 s each on 4 vCPUs (AMD EPYC), summing to 35 s.", "Our DFT code, r²SCAN single point, 4 runs (1 k-point): from 11 s (60 atoms) to 44 s (61 atoms, spin-polarised) on 4 vCPUs (Intel Xeon), summing to 1.8 min.", "Its runs, timed or not, include those on the perfect crystal, and any on an element, but not those behind its hull of competing phases."]}}